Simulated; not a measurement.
{"formula": "CeNi(BO3)2", "space_group": "R-3", "property": "refractive index and optical absorption", "method": {"name": "r²SCAN+U by independent particles, moved to HSE06's gap, without excitons, local fields, phonons or spin–orbit coupling", "program": "dft", "known_error": "We have no test on magnets, and in our tests on 54 other crystals with direct gaps over 1.2 eV, it missed the refractive index measured below the gap by 3% on average."}, "notes": ["In a magnet one shift for all transitions is crude, and those within an ion's own shell, which colour many such crystals, are missing. r²SCAN+U misplaces the f levels of Ce, so the transitions from or to them are unreliable.", "The onsets share the error of HSE06's gap. In our tests on 44 magnetic insulators of 3d metals, HSE06 missed the measured gap, mostly an edge of absorption, by 0.7 eV on average, and was usually too wide.", "The remaining notes are on the crystal's structure and ground state.", "In our tests on oxides of divalent Mn or Ni, the gap in r²SCAN with a U was mostly too narrow, by up to 1.8 eV.", "r²SCAN+U can choose the wrong magnetic order, or give one to a crystal that really has none."], "caution": "Some of these results are doubtful; see the notes after them.", "values": {"refractive_index_at_long_wavelengths": 2.02, "electronic_permittivity": 4.09, "refractive_index_at_589_nm": 2.12, "refractive_index_at_589_nm_by_polarisation": {"across c": 2.15, "along c": 2.07}, "birefringence_at_long_wavelengths": 0.075, "birefringence_at_589_nm": 0.083, "abbe_number": 11, "onset_of_direct_absorption_at_1_per_μm_eV": 3.04, "onset_above_band_gap_eV": 0.08, "onset_of_direct_absorption_at_10_per_μm_eV": 3.32, "direct_absorption_at_589_nm_per_μm": 0, "efficiency_of_an_ideal_solar_cell_0.5_μm_thick_by_direct_absorption_percent": 4.1}, "structure": {"cell": {"a": 4.828, "c": 15.783}, "sites": [["Ce", "3a", 0, 0, 0], ["Ni", "3b", 0, 0, 0.5], ["B", "6c", 0, 0, 0.2421], ["O", "18f", 0.0213, 0.2949, 0.2451]], "relaxed_in": "r²SCAN+U (U = 1 eV on Ce and 2.4 eV on Ni)", "starting_structure": "a calculated one from the Alexandria database"}, "ground_state": {"method": "r²SCAN+U", "program": "dft", "energy_above_hull_meV_per_atom": 28, "magnetic_order": "antiferromagnetic"}, "notes_on_the_results": {"notes": ["Every transition is moved up by 1.32 eV, which makes the least direct gap 2.99 eV, as in HSE06. The band gap in HSE06 is 2.96 eV, and without phonons nothing is absorbed between the two.", "The transition across r²SCAN+U's least direct gap is forbidden or nearly so: its Kane energy 2|p|²/m is under 0.01 eV. No transition at that point up to 3.0 eV higher has a mean Kane energy of 1 eV.", "The polarisations' onsets lie close together: their spread, from where one reaches 1 per μm to where all do, is 0.03 eV.", "Up to 10 eV, the mean ε₂, smoothed by 0.1 eV, has peaks of 3.6 at 3.6 eV and 2.8 at 4.2 eV.", "Sunlight (AM1.5G) offers 2.1 mA/cm² above the band gap of 2.96 eV, of which a film 500 nm thick on a mirror, with no reflection at its front, absorbs 1.7. With only the radiative loss of a perfect absorber with that gap, a film's efficiency would be 4.1%.", "The order of its spins splits polarisations that the given structure makes alike, so the spread of the onsets is unsure, and the birefringence may owe something to that order."]}, "run_times": {"this_property": ["HSE06 single point with band energies (20 atoms, 45 k-points, bands at 9 k-points, spin-polarised): 5.0 min on 16 vCPUs (AMD EPYC).", "r²SCAN+U single point with independent-particle optics, 2 runs (20 atoms, 216 k-points, spin-polarised): 73 s (1 k-point for the optics, 61 empty bands) and 86 min (85 empty bands, k·p interpolation between the k-points) on 16 vCPUs.", "Together these used 25 vCPU-hours."]}}